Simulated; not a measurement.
{"series": "Reduction of Ti(IV) with 2 × fluoride, at a net charge of q, to Ti(III), with no proton", "what_changes": "the net charge q, by protons", "about": "These values are gathered from the members' own records, and the series may have further members that aren't given here. A pair of members is compared in the methods that have both. The methods disagree on it if two put it in opposite orders, each by more than any stated margin, and it's otherwise too close to tell if one is within that margin. Signs are counted likewise. A percentage is null where the mean size is within the margin. Agreement between methods doesn't show that they're right.", "quantities": [{"quantity": "standard potential against the hydrogen electrode, in V, with 12 outer waters", "methods_and_checks": ["Single points in def2-TZVPD and SMD water, with any CCSD(T) in a local approximation (DLPNO) and near its basis limit, on B3LYP-D4's structures and vibrations of the lowest forms that a learned potential proposed, at 25 °C. Any CCSD(T) has ωB97M-V's outer waters. All methods share their arrangements, which scatter by about 6 kJ/mol a solute, so small differences between members may be chance. Against 76 potentials that were measured, or follow from measured constants, ωB97M-V's values with 12 outer waters were 0.20 V off on average (34% of their mean size), with a mean error of +0.12. The other methods' average misses were: PBE0-D3(BJ) 0.19, r²SCAN-D4 0.31, CCSD(T) 0.08 (on 12). Between like-charged cases that differ only in the ion or the ligand, the 104 changes were off by 35% of their measured mean size, and 96% of the 83 of 0.2 V or more had the right sign. Within one oxidation state, the 46 changes were off by 14% of their measured mean size, and 100% of the 35 of 0.2 V or more had the right sign. The check of ωB97M-V, whose marks were 0.3 V, 50% and 85%, was passed."], "members": [{"member": "q = +2", "note": "[TiF₂(H₂O)₄]²⁺ + e⁻ ⇌ [TiF₂(H₂O)₄]⁺.", "ωB97M-V": 0.62, "PBE0-D3(BJ)": 0.46, "r²SCAN-D4": -0.13}, {"member": "q = 0", "note": "[TiF₂(OH)₂(H₂O)₂] + e⁻ ⇌ [TiF₂(OH)₂(H₂O)₂]⁻.", "ωB97M-V": -0.47, "PBE0-D3(BJ)": -0.54, "r²SCAN-D4": -1.05}, {"member": "q = −1", "note": "[TiF₂(OH)₃(H₂O)]⁻ + e⁻ ⇌ [TiF₂(OH)₃(H₂O)]²⁻.", "ωB97M-V": -0.78, "PBE0-D3(BJ)": -0.9, "r²SCAN-D4": -1.39}], "agreement": {"margin": 0.05, "all methods": {"on_each_member's_sign": {"agree": 2, "disagree": 1}, "on_each_pair's_order": {"agree": 3, "disagree": 0}}, "PBE0-D3(BJ) against ωB97M-V": {"on_each_member's_sign": {"agree": 3, "disagree": 0}, "on_each_pair's_order": {"agree": 3, "disagree": 0}, "mean_difference": -0.117, "mean_absolute_difference_as_percent_of_the_mean_size": 18.7, "mean_absolute_difference_in_changes_between_members_as_percent_of_their_mean_size": 6.4}, "r²SCAN-D4 against ωB97M-V": {"on_each_member's_sign": {"agree": 2, "disagree": 1}, "on_each_pair's_order": {"agree": 3, "disagree": 0}, "mean_difference": -0.647, "mean_absolute_difference_as_percent_of_the_mean_size": 103.7, "mean_absolute_difference_in_changes_between_members_as_percent_of_their_mean_size": 12.1}}}, {"quantity": "standard potential against the hydrogen electrode, in V, with no outer waters", "methods_and_checks": ["Single points in def2-TZVPD and SMD water, with any CCSD(T) in a local approximation (DLPNO) and near its basis limit, on B3LYP-D4's structures and vibrations of the lowest forms that a learned potential proposed, at 25 °C. Each species' form was chosen by ωB97M-V, allowing for outer waters, and so needn't be its lowest without them, or in another method. Against 76 potentials that were measured, or follow from measured constants, ωB97M-V's values with no outer waters were 0.47 V off on average (83% of their mean size), with a mean error of +0.43. The other methods' average misses were: PBE0-D3(BJ) 0.36, r²SCAN-D4 0.27, LC-ωPBE-D3(BJ) 0.44, CCSD(T) 0.29 (on 12). Between like-charged cases that differ only in the ion or the ligand, the 104 changes were off by 29% of their measured mean size, and 99% of the 83 of 0.2 V or more had the right sign. Within one oxidation state, the 46 changes were off by 18% of their measured mean size, and 100% of the 35 of 0.2 V or more had the right sign. The check of ωB97M-V, whose marks were 0.3 V, 50% and 85%, was missed."], "members": [{"member": "q = +2", "note": "[TiF₂(H₂O)₄]²⁺ + e⁻ ⇌ [TiF₂(H₂O)₄]⁺.", "ωB97M-V": 1.25, "PBE0-D3(BJ)": 0.95, "r²SCAN-D4": 0.46, "LC-ωPBE-D3(BJ)": 1.17}, {"member": "q = 0", "note": "[TiF₂(OH)₂(H₂O)₂] + e⁻ ⇌ [TiF₂(OH)₂(H₂O)₂]⁻.", "ωB97M-V": -0.74, "PBE0-D3(BJ)": -1.06, "r²SCAN-D4": -1.52, "LC-ωPBE-D3(BJ)": -0.82}, {"member": "q = −1", "note": "[TiF₂(OH)₃(H₂O)]⁻ + e⁻ ⇌ [TiF₂(OH)₃(H₂O)]²⁻.", "ωB97M-V": -1.37, "PBE0-D3(BJ)": -1.73, "r²SCAN-D4": -2.2, "LC-ωPBE-D3(BJ)": -1.45}], "agreement": {"margin": 0.05, "all methods": {"on_each_member's_sign": {"agree": 3, "disagree": 0}, "on_each_pair's_order": {"agree": 3, "disagree": 0}}, "PBE0-D3(BJ) against ωB97M-V": {"on_each_member's_sign": {"agree": 3, "disagree": 0}, "on_each_pair's_order": {"agree": 3, "disagree": 0}, "mean_difference": -0.327, "mean_absolute_difference_as_percent_of_the_mean_size": 29.2, "mean_absolute_difference_in_changes_between_members_as_percent_of_their_mean_size": 2.3}, "r²SCAN-D4 against ωB97M-V": {"on_each_member's_sign": {"agree": 3, "disagree": 0}, "on_each_pair's_order": {"agree": 3, "disagree": 0}, "mean_difference": -0.8, "mean_absolute_difference_as_percent_of_the_mean_size": 71.4, "mean_absolute_difference_in_changes_between_members_as_percent_of_their_mean_size": 1.9}, "LC-ωPBE-D3(BJ) against ωB97M-V": {"on_each_member's_sign": {"agree": 3, "disagree": 0}, "on_each_pair's_order": {"agree": 3, "disagree": 0}, "mean_difference": -0.08, "mean_absolute_difference_as_percent_of_the_mean_size": 7.1, "mean_absolute_difference_in_changes_between_members_as_percent_of_their_mean_size": 0.0}}}]}